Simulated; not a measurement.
{"formula": "InGaSn", "space_group": "Fmmm", "property": "Bader charges", "method": {"name": "r²SCAN, with Bader's analysis of the density", "program": "our DFT code", "known_error": "In our tests on over 100 crystals, our DFT code's and VASP's mean charges of an element differed by 0.01 e in the median, and by about 0.3 e at most, in perchlorates, where our DFT code's match a calculation with all the electrons."}, "notes": ["A Bader charge is not an oxidation state: in a salt it's usually smaller, and in an alloy it also counts how the atoms share the space.", "Our own script averages the atoms' charges, and gives any maximum of the density on a bond between two like atoms of a non-metal or metalloid to those atoms.", "Electrons between the atoms, as in an electride, count as an atom's unless the density has a maximum there.", "The values leave out spin–orbit coupling.", "The remaining notes are on the crystal's structure and ground state.", "r²SCAN puts grey tin, the reference for Sn, about 0.1 eV per atom too far below white tin, the metal (against the real difference in Mehl et al., arXiv:2010.07168). So a metal's formation energy can be about 0.1 eV too high for each Sn atom, as our fit to measured intermetallics also finds, with a wide scatter. That changes its energy above the hull only where elemental Sn is a competing phase."], "structure": {"cell": {"a": 5.481, "b": 10.737, "c": 9.855}, "sites": [["In", "8h", 0, 0.1479, 0], ["Ga", "8f", 0.25, 0.25, 0.25], ["Sn", "8i", 0, 0, 0.3411]], "relaxed_in": "r²SCAN", "starting_structure": "a calculated one from the Alexandria database"}, "values": {"mean_charges_e": {"In": 0.16, "Ga": -0.18, "Sn": 0.03}, "mean_basin_volumes_Å3": {"In": 25.2, "Ga": 19.9, "Sn": 27.4}}, "ground_state": {"method": "r²SCAN", "program": "our DFT code", "energy_above_hull_meV_per_atom": 130, "magnetic_order": "none"}, "run_times": {"this_property": ["Our DFT code, r²SCAN single point with Bader charges (6 atoms, 9×9×9 k-mesh): 23 s on 4 vCPUs (AMD EPYC)."]}}